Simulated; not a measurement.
{"formula": "Li2NpPuN4", "space_group": "I-4m2", "property": "orbital make-up of the electronic states", "method": {"name": "r²SCAN, with Löwdin's projections of the states", "program": "our DFT code", "known_error": "In our tests on 61 crystals, our DFT code and VASP agreed within 0.05 eV on a centre and 1 point on a share nine times in ten, but another choice of orbitals often changes a share by 10 to 60% of itself, and typically moves a centre by 0.1 eV, or by 0.3 for an early metal's d and 0.7 for a metal's p."}, "notes": ["Our DFT code projects the states on free atoms' orbitals, made orthogonal by Löwdin's method, and our own script averages over energy, so counts and shares are approximate.", "A shell's centre is the mean energy of the middle 80% of its filled states, over all its element's atoms, and its marks are the means around their 10% and 90% points. Its count includes its share of the bonds, so a formally empty shell has one too.", "What a shell has below the lowest energy that is counted, as in the 2s bands of N, O and F, is left out, so its count can be short.", "Energies are from the valence-band top, and states are counted down to −12 eV. A shell may have gaps between its marks, so its centre is a mean and needn't be a level. Weight in a distant band can pull a mark far out, and the centre too.", "In reality the 5f states of Np and Pu are much changed by spin–orbit coupling and by correlation, which are left out, so their figures are only a rough guide.", "The shares of the highest filled and the lowest empty state are means over any states that are degenerate with them. Those within 0.3 eV can differ, since a flatter band nearby can outweigh that state.", "The rest of the states lies in shells that aren't named, such as most elements' outer s, or in no orbital, as between the atoms. Most metals' empty p shells aren't projected on, so their neighbours' counts and shares take in part of that weight.", "The d shells of Np and Pu are wide enough to take in part of the neighbours' states, so their weight in the filled states can be too high.", "The remaining notes are on the crystal's structure and ground state.", "A partly filled 5f shell has several states in r²SCAN, and a calculation can end in one that is up to 0.1 eV per atom above the lowest, with another gap and another ranking of the magnetic orders.", "The ground state's moments on neptunium and plutonium are the spins alone, without the orbital moments that spin–orbit coupling brings. The real moments on neptunium and plutonium, and their order, may be quite different, or they may vanish.", "r²SCAN puts the filled 5f levels of neptunium and plutonium too high and the empty ones too low, so the real gap may be much wider than r²SCAN's.", "The ground state's two gaps alone don't show whether spin–orbit coupling has inverted the bands.", "With spin–orbit coupling a gap in r²SCAN is usually too narrow, unless the bands are inverted, so it needn't be nearer the real one than the gap without.", "r²SCAN can choose the wrong magnetic order, or give one to a crystal that really has none."], "caution": "The crystal's structure or ground state is in some doubt; see the notes after the results.", "values": {"filled_shells": {"Np 6d": {"electrons_per_atom": 1.9, "centre_eV": -3.77, "lower_mark_eV": -4.7, "upper_mark_eV": -2.1}, "Np 5f": {"electrons_per_atom": 3.7, "centre_eV": -1.79, "lower_mark_eV": -3.5, "upper_mark_eV": -0.7}, "Pu 6d": {"electrons_per_atom": 1.8, "centre_eV": -3.52, "lower_mark_eV": -5.4, "upper_mark_eV": -1.9}, "Pu 5f": {"electrons_per_atom": 4.9, "centre_eV": -1.68, "lower_mark_eV": -3.3, "upper_mark_eV": -0.7}, "N 2p": {"electrons_per_atom": 3.8, "centre_eV": -2.95, "lower_mark_eV": -4.4, "upper_mark_eV": -1.5}}, "shares_within_0.3_eV_of_the_valence_band_top_percent": {"N 2p": 41, "Np 5f": 37, "Pu 5f": 17, "Pu 6d": 1, "the rest": 3}, "shares_within_0.3_eV_of_the_conduction_band_bottom_percent": {"Pu 5f": 60, "Np 5f": 30, "Pu 6d": 4, "N 2p": 3, "Np 6d": 1, "the rest": 2}, "shares_of_the_highest_filled_state_percent": {"N 2p": 55, "Np 5f": 21, "Pu 5f": 20, "Pu 6d": 1, "the rest": 2}, "shares_of_the_lowest_empty_state_percent": {"Pu 5f": 71, "Np 5f": 26, "Pu 6d": 1, "N 2p": 1, "the rest": 1}, "other_spins_edge_below_the_valence_band_top_eV": 0.81, "other_spins_edge_above_the_conduction_band_bottom_eV": 0.92, "top_and_bottom_have_opposite_spins": false}, "structure": {"cell": {"a": 4.355, "c": 10.967}, "sites": [["Li", "2a", 0, 0, 0], ["Li", "2c", 0, 0.5, 0.25], ["Np", "2b", 0, 0, 0.5], ["Pu", "2d", 0, 0.5, 0.75], ["N", "4e", 0, 0, 0.3035], ["N", "4f", 0, 0.5, 0.5303]], "relaxed_in": "r²SCAN", "starting_structure": "a calculated one from the Alexandria database"}, "ground_state": {"method": "r²SCAN", "program": "our DFT code", "energy_above_hull_meV_per_atom": 0, "magnetic_order": "ferromagnetic", "kind_of_order_is_decided_in_this_method": false}, "notes_on_the_results": {"notes": ["The remaining notes are on the crystal's structure and ground state.", "The magnetic order is undecided, since an order that lay near or below parallel spins in rougher runs has no final run on this structure.", "The gap depends on the magnetic order: on the k-points of the final runs in r²SCAN, an order with opposed spins at +12.9 meV per Np or Pu atom has a gap about 0.6 eV wider than the given order's.", "A distortion to a lower symmetry strains the crystal by up to 0.2% and shifts atoms by up to 0.01 Å, which is averaged out in the structure that is given."]}, "run_times": {"this_property": ["Our DFT code, r²SCAN single point with density of states (16 atoms, 196 k-points, 1,372-point k-mesh for the density of states, spin-polarised): 5.3 min on 16 vCPUs (Intel Xeon)."]}}